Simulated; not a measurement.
{"formula": "(NO2)AsF6", "space_group": "C2/m", "property": "electric field gradients and quadrupole couplings", "method": {"name": "r²SCAN+rVV10", "program": "dft", "known_error": "In our tests on 74 crystals, 83 quadrupole couplings of various elements lay typically 10% from the measured ones, and within 25% four times in five, though small ones can be far off."}, "notes": ["The gradients are for atoms at rest. Vzz is the tensor's principal value of largest size. A coupling is the size of eQVzz/h, for the isotope's tabulated quadrupole moment Q (Stone, IAEA, INDC(NDS)-0833, 2021). A site's number counts its element's sites in the structure's order.", "The remaining notes are on the crystal's structure and ground state.", "In a crystal of molecules, the gap in r²SCAN+rVV10 was typically 35 to 45% narrower than by G₀W₀ in our tests."], "caution": "Some of these results are doubtful; see the notes after them.", "structure": {"cell": {"a": 6.436, "b": 7.062, "c": 5.337, "beta": 98.92}, "sites": [["As", "2a", 0, 0, 0], ["N", "2d", 0, 0.5, 0.5], ["O", "4i", 0.3421, 0, 0.5614], ["F", "4i", 0.2733, 0, 0.0439], ["F", "8j", -0.005, 0.1729, 0.7668]], "relaxed_in": "r²SCAN+rVV10", "starting_structure": "a calculated one from the Materials Project"}, "values": {"sites": {"As": {"Vzz_1e21_V_per_m2": -0.61, "asymmetry": 0.65, "Vzz_axis": "at 15° to its shortest bond (to F)", "isotope": "75As", "quadrupole_coupling_size_MHz": 4.55, "highest_NQR_line_MHz": 2.43}, "N": {"Vzz_1e21_V_per_m2": 0.23, "asymmetry": 0.87, "isotope": "14N", "quadrupole_coupling_size_MHz": 0.116, "highest_NQR_line_MHz": 0.112}, "O": {"Vzz_1e21_V_per_m2": 12.8, "asymmetry": 0.04, "isotope": "17O", "quadrupole_coupling_size_MHz": 7.91, "highest_NQR_line_MHz": 2.37}, "F1": {"Vzz_1e21_V_per_m2": 19.6, "asymmetry": 0.09}, "F2": {"Vzz_1e21_V_per_m2": 19.8, "asymmetry": 0.04}}}, "ground_state": {"method": "r²SCAN+rVV10", "program": "dft", "energy_above_hull_meV_per_atom": 0, "magnetic_order": "none"}, "notes_on_the_results": {"notes": ["By Löwdin's projections, As's p orbital along the axis of Vzz holds 0.56 electrons, and the two across it 0.56 each on average. These counts move charge from anions to cations, so they compare only between sites with like neighbours, and to about 0.03 electron. In our tests an imbalance of under 0.2 electron followed the gradient poorly.", "Where the asymmetry is near 1, Vzz's sign and axis say little.", "The remaining notes are on the crystal's structure and ground state.", "The crystal's relaxation moved far from the starting structure."]}, "run_times": {"this_property": ["r²SCAN+rVV10 single point with electric field gradients (10 atoms, 360 k-points): 5 s on 16 vCPUs (AMD EPYC).", "r²SCAN+rVV10 single point (10 atoms, 360 k-points): 7 s on 16 vCPUs (AMD EPYC).", "Together these used 3.2 vCPU-minutes."]}}